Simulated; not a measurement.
{"formula": "Cu3AsS4", "space_group": "P-43m", "property": "phonon-limited electrical resistivity", "method": {"name": "Harmonic phonons and their coupling to the electrons by linear response in r²SCAN, without spin–orbit coupling, and then the Boltzmann equation, whose result our own script scales to the converged plasma energy", "program": "dft", "known_error": "In our tests it gave 0.35 to 1.6 times the measured resistivities of 37 compounds, and typically 0.85 times."}, "notes": ["The mesh of phonons stands for a supercell 16 Å wide. The electrons' smearing of 0.4 eV, with which the phonons were calculated, can hide a weak charge-density wave. For the sums over the Fermi surface, the phonons and their coupling were interpolated onto a much denser mesh.", "The wire is a square one along an edge of the cubic cell, whose walls scatter every electron diffusely. Wires in other directions may differ: in our two tests on cubic metals, they gave up to 7% more in NiAl, and about twice as much in ReO₃.", "In our tests on 20 superconductors, λ in r²SCAN was typically 1.5 times the value inferred from experiment.", "The remaining notes are on the crystal's structure and ground state.", "A real form can lie above another if it is made at high pressure or temperature. DFT can also misrank two forms, as r²SCAN puts rutile above anatase, and hcp Co above bcc.", "r²SCAN puts Cu's and Ag's filled d levels too high, so such a compound's gap is typically 0.6 to 1.1 eV too narrow, and can close."], "caution": "Some of these results are doubtful; see the notes after them.", "structure": {"cell": {"a": 5.259}, "sites": [["Cu", "3c", 0, 0.5, 0.5], ["As", "1a", 0, 0, 0], ["S", "4e", 0.2525, 0.2525, 0.2525]], "relaxed_in": "r²SCAN", "starting_structure": "a calculated one from the Materials Project"}, "values": {"resistivity_300K_microohm_cm": 72, "resistivity_rise_300K_percent_per_K": 0.37, "resistivity_77K_microohm_cm": 10, "resistivity_of_8nm_wire_along_best_of_three_axes_300K_microohm_cm": 120, "current_weighted_mean_free_path_300K_nm": 6.0, "drude_lifetime_300K_fs": 15, "electronic_thermal_conductivity_by_wiedemann_franz_300K_W_per_m_K": 10, "plasma_energy_eV": 2.1, "root_mean_square_fermi_speed_1e6_m_per_s": 0.36, "states_of_both_spins_at_fermi_level_per_eV_per_atom": 0.24, "electron_phonon_coupling_lambda": 0.25, "transport_electron_phonon_coupling": 0.34, "phonon_energy_below_which_half_of_the_transport_coupling_lies_meV": 18, "phonon_energy_below_which_half_of_the_resistivity_at_77K_lies_meV": 12}, "ground_state": {"method": "r²SCAN", "program": "dft", "energy_above_hull_meV_per_atom": 37, "magnetic_order": "none"}, "notes_on_the_results": {"notes": ["In μΩ cm, the resistivity is 1207 times the transport coupling, λ_tr, over the square of the plasma energy in eV, times 0.94 for how fully 300 K excites the phonons, and times 0.85 for the rest: the current favours the states that scatter least, and the bands change within kT of the Fermi level. The rise with temperature and the value at 77 K are by Ziman's formula, which at 77 K lay 10 to 80% above the full Boltzmann equation in our tests.", "The mean free path isn't scaled to the converged plasma energy, and its convergence with the mesh for the Fermi surface wasn't checked. With an eighth of the points on the mesh for the Fermi surface, the resistivity comes out 2% lower, and the wire's differs by 1%. The full mesh's density of states is within 3% of the converged one. The phonons' own mesh wasn't refined. The phonons were calculated directly at none of the wavevectors that would double the primitive cell, so an instability there could be missed.", "The remaining notes are on the crystal's structure and ground state.", "Another structure of this formula, one built by analogy with a form of Cu₃SbS₄, in space group I-42m, lies 14 meV per atom below the crystal."]}, "run_times": {"this_property": ["r²SCAN single point, 2 runs (8 atoms): 6 s (54 k-points) and 11 s (686 k-points) on 4 vCPUs (AMD EPYC).", "r²SCAN relaxation (8 atoms, 256 k-points, 2 steps): 8 s on 4 vCPUs (AMD EPYC).", "r²SCAN DFPT electron–phonon coupling with its ground state, Boltzmann resistivity and Eliashberg equations (8 atoms, 6×6×6 k-mesh, 3×3×3 q-mesh, 16×16×16 fine k- and q-mesh): 5.0 min on 60 vCPUs (Intel Xeon).", "Together these used 5.1 vCPU-hours."]}}